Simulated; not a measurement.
{"formula": "Sr2YPaN4", "space_group": "P2/m", "property": "Bader charges", "method": {"name": "r²SCAN, with Bader's analysis of the density", "program": "our DFT code", "known_error": "In our tests on over 100 crystals, our DFT code's and VASP's mean charges of an element differed by 0.01 e in the median, and by about 0.3 e at most, in perchlorates, where our DFT code's match a calculation with all the electrons."}, "notes": ["A Bader charge is not an oxidation state: in a salt it's usually smaller, and in an alloy it also counts how the atoms share the space.", "Our own script averages the atoms' charges, and gives any maximum of the density on a bond between two like atoms of a non-metal or metalloid to those atoms.", "The values leave out spin–orbit coupling.", "The remaining notes are on the crystal's structure and ground state.", "Few compounds of Pa have been made, so a missing competing phase is likelier than usual.", "The gap in r²SCAN is typically 20 to 30% too narrow, by our tests.", "With spin–orbit coupling a gap in r²SCAN is usually too narrow, so it needn't be nearer the real one than the gap without."], "values": {"mean_charges_e": {"Sr": 1.43, "Y": 2.0, "Pa": 2.47, "N": -1.83}, "mean_basin_volumes_Å3": {"Sr": 17.3, "Y": 13.5, "Pa": 17.0, "N": 16.9}}, "structure": {"cell": {"a": 6.136, "b": 3.611, "c": 6.331, "beta": 108.61}, "sites": [["Sr", "1a", 0, 0, 0], ["Sr", "1e", 0.5, 0.5, 0], ["Y", "1f", 0, 0.5, 0.5], ["Pa", "1g", 0.5, 0, 0.5], ["N", "2m", 0.2549, 0, 0.7048], ["N", "2n", 0.2746, 0.5, 0.2945]], "relaxed_in": "r²SCAN", "starting_structure": "a calculated one from the Alexandria database"}, "ground_state": {"method": "r²SCAN", "program": "our DFT code", "energy_above_hull_meV_per_atom": 16, "magnetic_order": "none"}, "run_times": {"this_property": ["Our DFT code, r²SCAN single point with Bader charges (8 atoms, 294 k-points): 32 s on 4 vCPUs (Intel Xeon)."]}}